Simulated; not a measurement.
{"title": "On fluorinated monoclinic HfO₂(-111), with 18.3 F per nm², B(CH₃)₃ hands one CH₃ to one Hf atom, and leaves with one of the surface's halogen atoms", "sort": "barrier of a ligand exchange", "process": "A model of a step in thermal atomic layer etching. Materials and reagents are varied systematically, so this pair needn't be a known or workable etch.", "equation": "F* + B(CH₃)₃ → CH₃* + BF(CH₃)₂", "notation": "A star marks what is bound to the surface. Each gas is the one written molecule, though some would condense or form dimers, as those of Al and Ga do strongly.", "surface": "fluorinated monoclinic HfO₂(-111), with 18.3 F per nm². The reacting atom is one of the top Hf atoms, chosen for its bonds to F. It starts with 5 F and 3 O as neighbours, of which 1 F is terminal. Only paths that hand the ligand to that atom were searched.", "series": [{"series": "On fluorides and fluorinated surfaces, B(CH₃)₃ hands one CH₃ to a metal atom, and leaves with one of the surface's halogen atoms", "what_changes": "the surface", "here": "fluorinated monoclinic HfO₂(-111), with 18.3 F per nm²"}, {"series": "On fluorinated monoclinic HfO₂(-111), with 18.3 F per nm², a reagent hands one CH₃ to one Hf atom, and leaves with one of the surface's halogen atoms", "what_changes": "the reagent", "here": "B(CH₃)₃"}, {"series": "On fluorinated monoclinic HfO₂(-111), with 18.3 F per nm², M(CH₃)₃ hands one CH₃ to one Hf atom, and leaves with one of the surface's halogen atoms", "what_changes": "the central atom M", "here": "B"}, {"series": "On fluorinated monoclinic HfO₂(-111), with 18.3 F per nm², BL₃ hands one L to one Hf atom, and leaves with one of the surface's halogen atoms", "what_changes": "the ligand L", "here": "CH₃"}], "method": {"slab": "The slab was cut from the bulk crystal, with 3 trilayers, of which the lowest is held. Some of the top layer's O were each exchanged for two F, at places that were sought with the learned potential PET-MAD and ranked in r²SCAN+rVV10. That layer is an oxyfluoride, with about a quarter of the F below the surface. Its back has the same ending, which is held too. For this record DFT relaxed all but the 48 held atoms of the slab's 132 (Hf₃₆O₄₈F₄₈), in a periodic cell of 11.87 by 12.09 Å at 114° (1.31 nm²) that is 27.5 Å high.", "dft": "Plane-wave PAW DFT, with a cutoff of 570 eV (around which the plane waves fade out), the Γ point alone, Gaussian smearing of 0.02 eV and a dipole correction. Each gas is one molecule in a box, at the same cutoff. Structures were converged on r²SCAN+rVV10's own forces, to 0.03 eV/Å unless a doubt says otherwise, by our optimiser, in which a learned potential only chooses the next point. Each energy is then a single point with a search for lower electronic states, magnetic ones included. The values in HSE06-D3(BJ), rev-vdW-DF2, RPBE and ωB97M-V are such single points on r²SCAN+rVV10's structures, and not those methods' own minima or saddles. RPBE has no dispersion term, so can put a state that dispersion binds, as it does a large adsorbed molecule, far too high.", "search": "Paths were searched with the potential PET-MAD (PET-MAD-S 1.6, learned from r²SCAN without spin), with D3(BJ) added. From 45 choices of reacting atoms it relaxed 214 poses with the bonds half made, tried to climb from 32 of them to saddles, and drove the bonds from 20 other starts, and found 41 paths, repeats included. The choices were of these sorts: B goes to a terminal F of the same Hf atom; B goes to a terminal F that isn't bonded to that Hf atom; B goes to a bridging F of the same Hf atom; B goes to a bridging F that isn't bonded to that Hf atom. 3 of the lowest paths were then tried in DFT. The record gives one that runs downhill from the gas if there is one, and otherwise the lowest, preferring those without side reactions. Each saddle has a negative curvature in DFT, and was followed down on both sides. A lower path, or another reaction altogether, may exist. Any barrier between the gas and the path's start wasn't searched for in DFT. Where a path's products lie above its saddle, it was ranked mostly by their energy in the potential. The potential also searched for deeper bound states, from about 30 starts in which the ligand had already passed. In r²SCAN+rVV10, none had a rise to the products over 0.1 eV above the path's largest.", "zero_point_terms": "They are harmonic, from the vibrations of 15 atoms at and around the reacting bonds, with all the others held.", "warnings": "The optimiser's points go through the program's interface for dynamics, which can warn of a trajectory's energy whenever the search jumps to an unrelated structure. A real change of electronic state at a given structure shows against its single point, and is then listed as a doubt."}, "known_errors": ["This sort missed our check against the temperatures at which chlorosilanes begin to exchange Cl for F on fluoride powders, which tests only an order. Over 14 cases, the path's highest point over the free reagent in r²SCAN+rVV10 put 16 of 22 like pairs (73%) in the measured order, where the mark was 75% and chance gives 50%. No other reagent or sort of surface was tested. Si(CH₃)₄, which doesn't react, lay above SiCl₄ on 5 of the 5 fluorides that have both values, where the mark was 5 of 6. No single step's measured barrier was found.", "A search with twice the effort and another seed led DFT to a highest saddle or a product over 0.1 eV lower in 8 of 28 repeated cases (by up to 1.19 eV), and to another sort of outcome in 3. On bare oxides alone, it found a lower one in 4 of 7. A finer k-mesh changed 14 cases' energies by 0.003 eV on average (0.4% of their mean size), and by at most 0.01.", "Molecules and crystals passed our check of the changes between like cases, against measured or tabulated enthalpies, which include the vibrations that these energies lack. r²SCAN+rVV10's mean errors, with their shares of the enthalpies' mean size, were 0.17 eV (5%) for 19 sublimations of halides, 0.10 eV (9%) for 13 gaseous dimers and adducts, 0.31 eV (33%) for 9 gas reactions that each exchange two to four F for Cl (half of it from InF₃ alone) and 0.33 eV (35%) for 4 reactions that form gaseous acetylacetonates. In the first two groups its values mostly lie above the enthalpies. On r²SCAN+rVV10's structures the four shares were 4, 8, 50 and 52% in HSE06-D3(BJ); 11, 10, 39 and 46% in rev-vdW-DF2; 43, 42, 41 and 53% in RPBE; 4, 5, 35 and 24% in ωB97M-V.", "Energies are electronic ones, extrapolated to no smearing, with no zero-point, thermal or entropy terms and no spin–orbit coupling. They hold for this slab and coverage, and the slab's size wasn't varied for this case."], "reacting_bonds": {"site_and_mechanism": "B goes to a terminal F of the same Hf atom", "bonds_to_form": ["C134–Hf112", "B133–F131"], "bonds_to_break": ["B133–C134"], "bonds_free_to_break_or_stay": ["F131–Hf112"]}, "outcome": "One saddle was found on the path.", "values": [{"quantity": "barrier", "definition": "The energy of the saddle less that of the adsorbed complex. The path itself starts 0.05 eV above the latter, and no barrier between those two was calculated.", "eV": {"r²SCAN+rVV10": 1.29, "HSE06-D3(BJ)": 1.32, "rev-vdW-DF2": 1.32, "RPBE": 1.69, "ωB97M-V": 1.3}, "agreement": "The slab's 4 methods with dispersion span 0.03 eV, or 2% of r²SCAN+rVV10's value.", "zero_point_term_to_add_eV": {"r²SCAN+rVV10": 0.03}}, {"quantity": "saddle's energy from the gas", "definition": "The energy of the saddle less that of the reactants apart. It's negative where the saddle lies below the gas's level.", "eV": {"r²SCAN+rVV10": 0.89, "HSE06-D3(BJ)": 0.87, "rev-vdW-DF2": 1.01, "RPBE": 1.98, "ωB97M-V": 0.87}, "agreement": "The slab's 4 methods with dispersion agree on the sign, and span 0.14 eV, or 16% of r²SCAN+rVV10's value. RPBE, without dispersion, has the same sign as r²SCAN+rVV10.", "zero_point_term_to_add_eV": {"r²SCAN+rVV10": 0.07}}, {"quantity": "reverse barrier", "definition": "The energy of the saddle less that of the path's end.", "eV": {"r²SCAN+rVV10": 0.27, "HSE06-D3(BJ)": 0.29, "rev-vdW-DF2": 0.27, "RPBE": 0.34, "ωB97M-V": 0.28}, "agreement": "The slab's 4 methods with dispersion span 0.02 eV, or 7% of r²SCAN+rVV10's value.", "zero_point_term_to_add_eV": {"r²SCAN+rVV10": 0.0}}, {"quantity": "largest rise", "definition": "Each method's own largest rise from one state to a later one, between the reactants and the products, among the states that it calculated. In r²SCAN+rVV10 it's from the adsorbed complex to the saddle.", "eV": {"r²SCAN+rVV10": 1.29, "HSE06-D3(BJ)": 1.32, "rev-vdW-DF2": 1.32, "RPBE": 1.98, "ωB97M-V": 1.3}, "agreement": "The slab's 4 methods with dispersion span 0.03 eV, or 2% of r²SCAN+rVV10's value.", "zero_point_term_to_add_eV": {"r²SCAN+rVV10": 0.03}}, {"quantity": "adsorption energy", "definition": "The energy of the adsorbed complex less that of the reactants apart. It's negative where the gas binds, before it reacts. Only places near the reacting sites were searched.", "eV": {"r²SCAN+rVV10": -0.4, "HSE06-D3(BJ)": -0.45, "rev-vdW-DF2": -0.31, "RPBE": 0.29, "ωB97M-V": -0.43}, "agreement": "The slab's 4 methods with dispersion agree on the sign, and span 0.14 eV, or 35% of r²SCAN+rVV10's value. RPBE, without dispersion, has the opposite sign to r²SCAN+rVV10.", "zero_point_term_to_add_eV": {"r²SCAN+rVV10": 0.04}}, {"quantity": "reaction energy", "definition": "The energy of the products apart less that of the reactants apart. It's negative where the step releases energy. The surface after was relaxed from this path's end, and may not be in its lowest form.", "eV": {"r²SCAN+rVV10": 0.76, "HSE06-D3(BJ)": 0.66, "rev-vdW-DF2": 0.75, "RPBE": 0.88, "ωB97M-V": 0.69}, "agreement": "The slab's 4 methods with dispersion agree on the sign, and span 0.10 eV, or 13% of r²SCAN+rVV10's value. RPBE, without dispersion, has the same sign as r²SCAN+rVV10.", "zero_point_term_to_add_eV": {"r²SCAN+rVV10": 0.0}}, {"quantity": "reaction energy before anything leaves", "definition": "The energy of the path's end less that of the reactants apart.", "eV": {"r²SCAN+rVV10": 0.62, "HSE06-D3(BJ)": 0.57, "rev-vdW-DF2": 0.74, "RPBE": 1.64, "ωB97M-V": 0.6}, "agreement": "The slab's 4 methods with dispersion agree on the sign, and span 0.17 eV, or 27% of r²SCAN+rVV10's value. RPBE, without dispersion, has the same sign as r²SCAN+rVV10.", "zero_point_term_to_add_eV": {"r²SCAN+rVV10": 0.07}}, {"quantity": "desorption energy of what leaves", "definition": "The energy of the products apart less that of the path's end. It includes the surface's relaxation afterwards, and no barrier to it was searched for.", "eV": {"r²SCAN+rVV10": 0.14, "HSE06-D3(BJ)": 0.09, "rev-vdW-DF2": 0.01, "RPBE": -0.77, "ωB97M-V": 0.09}, "agreement": "The slab's 4 methods with dispersion agree on the sign, and span 0.13 eV, or 93% of r²SCAN+rVV10's value. RPBE, without dispersion, has the opposite sign to r²SCAN+rVV10.", "zero_point_term_to_add_eV": {"r²SCAN+rVV10": -0.07}}], "rate_constants": {"about": "log₁₀ of rates in s⁻¹ over one saddle at one site, by harmonic transition-state theory. Each takes its method's energies, and r²SCAN+rVV10's quantum vibrations of the atoms that the zero-point terms cover, with those under 50 cm⁻¹ raised to that. The spread is that of the methods with dispersion. It isn't the whole error, since tunnelling, other paths, anharmonic motion and the other atoms' entropy are left out. None is given where a barrier is too low for the theory, or from a molecule that the method binds by under 3kT. They haven't been checked against measurements, and aren't rates of growth or etching.", "tables": [{"of": "From the gas over the saddle. It's for a free site and an ideal gas at 1 Torr, and holds while adsorbed molecules mostly desorb again. None is given where they would mostly fill the site.", "rates": [{"celsius": 150, "log10_per_second": {"r²SCAN+rVV10": -12.2, "HSE06-D3(BJ)": -11.9, "rev-vdW-DF2": -13.6, "RPBE": -25.1, "ωB97M-V": -12.0}, "spread_in_decades": 1.7}, {"celsius": 250, "log10_per_second": {"r²SCAN+rVV10": -9.9, "HSE06-D3(BJ)": -9.7, "rev-vdW-DF2": -11.1, "RPBE": -20.4, "ωB97M-V": -9.8}, "spread_in_decades": 1.4}, {"celsius": 350, "log10_per_second": {"r²SCAN+rVV10": -8.4, "HSE06-D3(BJ)": -8.2, "rev-vdW-DF2": -9.4, "RPBE": -17.2, "ωB97M-V": -8.3}, "spread_in_decades": 1.2}]}, {"of": "From the adsorbed complex over the saddle. The molecule can desorb instead, so this doesn't rank gases by how readily they react.", "rates": [{"celsius": 150, "log10_per_second": {"r²SCAN+rVV10": -4.9, "HSE06-D3(BJ)": -5.2, "rev-vdW-DF2": -5.2, "RPBE": null, "ωB97M-V": -5.0}, "spread_in_decades": 0.3}, {"celsius": 250, "log10_per_second": {"r²SCAN+rVV10": -1.9, "HSE06-D3(BJ)": -2.2, "rev-vdW-DF2": -2.2, "RPBE": null, "ωB97M-V": -2.0}, "spread_in_decades": 0.3}, {"celsius": 350, "log10_per_second": {"r²SCAN+rVV10": 0.1, "HSE06-D3(BJ)": -0.1, "rev-vdW-DF2": -0.1, "RPBE": null, "ωB97M-V": 0.0}, "spread_in_decades": 0.2}]}]}, "states": {"about": "All of these are r²SCAN+rVV10's, unless a key names another method. An atom's number is its place in the cell, and a bonded neighbour is any atom within about 1.3 times the sum of the covalent radii, which at a saddle can be a mere contact. Energies count from the surface before the step, with any arriving gas far away. An imaginary wavenumber is from DFT's curvature along a direction that the optimiser's model gave, so its size is a lower limit. Stiff vibrations are the harmonic ones above 1300 cm⁻¹, of the atoms around the reacting bonds alone. A slab's gap and edges are those of the whole thin slab at its k-points, surface states and underside included, so they aren't the material's own. Where a molecule has no bound empty level, its LUMO is a state of its box. The dipole is the whole cell's, and is positive where its positive end is on top.", "in_order": [{"state": "the surface before the step", "is": "a minimum", "lengths_Å": {"F131–Hf112": 1.89}, "bonded_neighbours_Å": {"Hf112": "F131 1.89, F102 2.18, F119 2.21, F122 2.32, F116 2.42, O109 2.02, O89 2.15, O86 2.17", "F131": "Hf112 1.89"}, "bader_charges_e": {"Hf112": 2.82, "F131": -0.67}, "gap_eV": {"r²SCAN+rVV10": 5.26, "HSE06-D3(BJ)": 6.45}, "band_edges_from_the_vacuum_eV": {"r²SCAN+rVV10": {"highest_filled": -9.73, "lowest_empty": -4.48}, "HSE06-D3(BJ)": {"highest_filled": -10.62, "lowest_empty": -4.17}}, "dipole_e_Å": 0.02}, {"state": "the arriving gas", "is": "a molecule of BC₃H₉", "lengths_Å": {"B133–C134": 1.57}, "bonded_neighbours_Å": {"B133": "C142 1.57, C134 1.57, C138 1.57", "C134": "H135 1.09, H136 1.09, H137 1.10, B133 1.57"}, "bader_charges_e": {"B133": 2.08, "C134": -0.67}, "homo_lumo_gap_eV": {"r²SCAN+rVV10": 6.66, "HSE06-D3(BJ)": 7.56}}, {"state": "the adsorbed complex", "is": "a minimum off the path, the lowest that was found with the gas whole, which may lie at another site", "energy_eV": -0.4, "lengths_Å": {"B133–C134": 1.57, "B133–F125": 3.06, "H136–F127": 2.58}, "bonded_neighbours_Å": {"F125": "Hf104 2.01, Hf106 2.33", "F127": "Hf107 1.89", "B133": "C142 1.56, C138 1.57, C134 1.57", "C134": "H135 1.09, H136 1.09, H137 1.10, B133 1.57", "H136": "C134 1.09"}, "bader_charges_e": {"F125": -0.73, "F127": -0.68, "B133": 2.07, "C134": -0.68, "H136": -0.03, "sum over the atoms from the gas": 0.03}, "gap_eV": {"r²SCAN+rVV10": 3.12, "HSE06-D3(BJ)": 4.12}, "dipole_e_Å": 0.11}, {"state": "the path's start", "is": "a minimum", "energy_eV": -0.36, "lengths_Å": {"C134–Hf112": 3.9, "B133–F131": 2.53, "B133–C134": 1.58, "F131–Hf112": 1.89}}, {"state": "the saddle", "is": "a saddle", "energy_eV": 0.89, "lengths_Å": {"C134–Hf112": 2.34, "B133–F131": 1.46, "B133–C134": 2.24, "F131–Hf112": 2.13}, "angles_deg": {"B133–C134–Hf112": 84, "F131–Hf112–C134": 72, "C134–B133–F131": 89, "Hf112–F131–B133": 115}, "imaginary_wavenumber_per_cm": 167, "bonded_neighbours_Å": {"Hf112": "O109 2.03, O86 2.34, O89 2.36, F131 2.13, F119 2.13, F122 2.23, F102 2.29, F116 2.42, C134 2.34", "F131": "B133 1.46, Hf112 2.13", "B133": "F131 1.46, C138 1.56, C142 1.56", "C134": "H135 1.09, H136 1.09, H137 1.10, Hf112 2.34"}, "bader_charges_e": {"Hf112": 2.73, "F131": -0.83, "B133": 2.13, "C134": -0.46}, "gap_eV": {"r²SCAN+rVV10": 3.66, "HSE06-D3(BJ)": 4.58}, "dipole_e_Å": 0.49, "other_bonds_since_the_reactants": "Hf107–F124 parted"}, {"state": "the path's end", "is": "a minimum", "energy_eV": 0.62, "lengths_Å": {"C134–Hf112": 2.24, "B133–F131": 1.42, "B133–C134": 3.46, "F131–Hf112": 2.23}, "bonded_neighbours_Å": {"Hf112": "O109 2.04, O86 2.42, O89 2.43, F119 2.12, F131 2.23, F122 2.23, F116 2.34, F102 2.38, C134 2.24", "F131": "B133 1.42, Hf112 2.23", "B133": "F131 1.42, C138 1.54, C142 1.55", "C134": "H137 1.09, H136 1.09, H135 1.09, Hf112 2.24"}, "bader_charges_e": {"Hf112": 2.67, "F131": -0.84, "B133": 2.2, "C134": -0.4}, "gap_eV": {"r²SCAN+rVV10": 3.2, "HSE06-D3(BJ)": 4.11}, "dipole_e_Å": 0.46, "other_bonds_since_the_reactants": "Hf107–F124 and Hf108–F126 parted"}, {"state": "the surface after the step", "is": "a minimum", "lengths_Å": {"C134–Hf112": 2.19}, "stiff_vibrations_per_cm": [1419, 1426, 2990, 3077, 3120], "bonded_neighbours_Å": {"Hf112": "O109 2.01, O89 2.18, O86 2.22, F102 2.18, F119 2.21, F122 2.33, F116 2.37, C134 2.19", "C134": "H135 1.09, H137 1.09, H136 1.10, Hf112 2.19"}, "bader_charges_e": {"Hf112": 2.67, "C134": -0.5}, "gap_eV": {"r²SCAN+rVV10": 3.06, "HSE06-D3(BJ)": 4.01}, "band_edges_from_the_vacuum_eV": {"r²SCAN+rVV10": {"highest_filled": -7.38, "lowest_empty": -4.32}, "HSE06-D3(BJ)": {"highest_filled": -8.01, "lowest_empty": -4.0}}, "dipole_e_Å": 0.14}, {"state": "the leaving gas", "is": "a molecule of BC₂H₆F", "lengths_Å": {"B133–F131": 1.34}, "bonded_neighbours_Å": {"F131": "B133 1.34", "B133": "F131 1.34, C138 1.56, C142 1.56"}, "bader_charges_e": {"F131": -0.85, "B133": 2.21}, "homo_lumo_gap_eV": {"r²SCAN+rVV10": 6.98, "HSE06-D3(BJ)": 7.8}}]}, "structures": {"about": "Positions in Å of the reacting groups and the atoms that hold them, with the vacuum along +z. The minima and saddles are r²SCAN+rVV10's. The slab is periodic in its plane, so two bonded atoms may be printed a cell apart.", "the path's start": "Hf112 -1.41 3.30 15.03; F131 -1.06 3.88 16.79; B133 -1.40 2.70 19.01; C134 -1.66 1.29 18.36; H135 -2.60 1.22 17.80; H136 -0.83 0.91 17.77; H137 -1.77 0.58 19.20; C138 0.06 3.07 19.47; H139 0.19 2.70 20.49; H140 0.84 2.61 18.87; H141 0.24 4.15 19.51; C142 -2.61 3.62 19.39; H143 -2.93 3.33 20.40; H144 -2.36 4.68 19.45; H145 -3.49 3.50 18.75", "the saddle": "Hf112 -1.41 3.26 15.31; F131 -0.73 4.50 16.90; B133 -0.96 3.97 18.24; C134 -1.66 2.06 17.31; H135 -2.71 1.78 17.40; H136 -1.05 1.16 17.14; H137 -1.37 2.28 18.35; C138 0.38 3.67 18.97; H139 0.23 3.17 19.94; H140 1.08 3.07 18.38; H141 0.88 4.62 19.17; C142 -2.27 4.53 18.88; H143 -2.54 4.01 19.79; H144 -2.09 5.58 19.15; H145 -3.13 4.51 18.21", "the path's end": "Hf112 -1.42 3.29 15.38; F131 -0.66 4.57 17.04; B133 -0.83 5.48 18.11; C134 -1.67 2.22 17.33; H135 -2.31 2.84 17.97; H136 -2.16 1.24 17.28; H137 -0.71 2.10 17.83; C138 0.45 5.77 18.92; H139 0.34 6.62 19.58; H140 0.66 4.89 19.55; H141 1.33 5.91 18.28; C142 -2.29 5.88 18.44; H143 -2.47 5.73 19.51; H144 -2.41 6.96 18.28; H145 -3.06 5.37 17.88"}, "run_times": ["search for a molecule's low forms with the learned potential OrbMol-v2, 2 runs (10 to 13 atoms): 18 to 21 s each on 8 vCPUs (AMD EPYC).", "search for the step's paths with the learned potential PET-MAD and D3(BJ) (145 atoms): 5,267 s on 16 vCPUs (AMD EPYC).", "r²SCAN+rVV10 relaxation, with the learned potential PET-MAD choosing the steps, 12 runs (132 to 145 atoms): 49 to 815 s each on 16 vCPUs (AMD EPYC, Intel Xeon).", "r²SCAN+rVV10 single point, with a search for lower electronic states, 15 runs (132 to 145 atoms): 105 to 391 s each on 16 vCPUs (AMD EPYC, Intel Xeon).", "r²SCAN+rVV10 relaxation of a molecule in the DFT code, with the learned potential PET-MAD choosing the steps, 3 runs (10 to 13 atoms): 48 to 85 s each on 8 vCPUs (AMD EPYC, Intel Xeon).", "r²SCAN+rVV10 single point of a molecule in the DFT code, with a search for lower electronic states, 5 runs (10 to 13 atoms): 42 to 61 s each on 8 vCPUs (AMD EPYC, Intel Xeon).", "r²SCAN+rVV10 search for saddles and their ends in the DFT code, with the learned potential PET-MAD choosing the steps (145 atoms): 1,471 s on 16 vCPUs (Intel Xeon).", "rev-vdW-DF2 single point of a molecule in the DFT code, with a search for lower electronic states, 4 runs (10 to 13 atoms): 15 to 44 s each on 8 vCPUs (AMD EPYC).", "RPBE single point of a molecule in the DFT code, with a search for lower electronic states, 4 runs (10 to 13 atoms): 9 to 26 s each on 8 vCPUs (AMD EPYC).", "HSE06-D3(BJ) single point of a molecule in the DFT code, with a search for lower electronic states, 4 runs (10 to 13 atoms): 22 to 54 s each on 8 vCPUs (AMD EPYC).", "ωB97M-V single point of a molecule in the DFT code, with a search for lower electronic states, 2 runs (10 to 13 atoms): 50 to 58 s each on 8 vCPUs (AMD EPYC).", "rev-vdW-DF2 single point, with a search for lower electronic states, 3 runs (132 to 135 atoms): 56 to 74 s each on 16 vCPUs (AMD EPYC).", "RPBE single point, with a search for lower electronic states, 3 runs (132 to 135 atoms): 46 to 69 s each on 16 vCPUs (AMD EPYC).", "HSE06-D3(BJ) single point, with a search for lower electronic states, 3 runs (132 to 135 atoms): 23 to 28 s each on one H200.", "ωB97M-V single point, with a search for lower electronic states, 3 runs (132 to 135 atoms): 51 to 64 s each on one H200.", "rev-vdW-DF2 single points on 4 structures in the DFT code, with a search for lower electronic states (145 atoms): 311 s on 16 vCPUs (AMD EPYC).", "RPBE single points on 4 structures in the DFT code, with a search for lower electronic states (145 atoms): 415 s on 16 vCPUs (AMD EPYC).", "HSE06-D3(BJ) single points on 4 structures in the DFT code, with a search for lower electronic states (145 atoms): 109 s on one H200.", "ωB97M-V single points on 4 structures in the DFT code, with a search for lower electronic states (145 atoms): 257 s on one H200.", "r²SCAN+rVV10 force constants by finite differences in the DFT code, 5 runs (132 to 145 atoms): 227 to 2,139 s each on 16 vCPUs (AMD EPYC, Intel Xeon).", "r²SCAN+rVV10 force constants by finite differences in the DFT code, 2 runs (10 to 13 atoms): 205 to 238 s each on 8 vCPUs (AMD EPYC).", "search for bound states with the learned potential PET-MAD and D3(BJ) (145 atoms): 553 s on 16 vCPUs (AMD EPYC).", "search for low forms with the learned potential PET-MAD and D3(BJ) (135 atoms): 1,176 s on 16 vCPUs (Intel Xeon).", "r²SCAN+rVV10 relaxation of a molecule in the DFT code, with the learned potential OrbMol-v2 choosing the steps, 2 runs (10 to 13 atoms): 19 to 30 s each on 16 vCPUs (AMD EPYC).", "a run of the DFT code that needed more memory, 2 runs (10 to 13 atoms): 47 to 98 s each on 8 vCPUs (AMD EPYC).", "ωB97M-V single point of a molecule in the DFT code, with a search for lower electronic states, 2 runs (10 to 13 atoms): 16 to 26 s each on one H200."]}